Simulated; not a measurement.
{"material": "amorphous Si₄₉Y₃₀B₂₁ oxide", "nominal_atomic_percent": {"B": 7.65, "O": 63.57, "Si": 17.85, "Y": 10.93}, "how_its_cells_were_made": "The learned potential PET-MAD-S 1.6 cooled 6 melts of about 99 atoms (starting temperature 3800 to 4400 K) at 100 to 120 K/ps, with its pressure corrected to DFT's, to 45% of their starting temperature, and then to 300 K in a few ps. VASP, in r²SCAN+rVV10 without spin, then relaxed each glass's atoms and volume at 0 K. Springs kept the hot anions from pairing. So fast a quench leaves more disorder than a real glass has, and the composition may really crystallise or unmix.", "cell": "Number 3 of 6. One cell's values scatter about the glass's.", "atoms_in_the_cell": {"B": 7, "O": 63, "Si": 18, "Y": 11}, "structure": {"method": "A learned potential's quench, last relaxed in r²SCAN+rVV10 by our DFT code.", "cubic_cell_side_angstrom": 11.001, "positions_angstrom": {"B": [[4.18, 10.52, 4.97], [6.05, 6.14, 4.99], [6.08, 1.58, 10.29], [3.97, 5.72, 6.4], [8.57, 1.02, 6.86], [0.09, 5.57, 1.49], [1.7, 5.79, 7.43]], "O": [[8.99, 2.99, 3.78], [5.97, 1.53, 8.95], [7.26, 0.94, 6.53], [10.23, 5.91, 5.31], [0.75, 9.23, 9.96], [1.38, 0.57, 2.55], [10.4, 4.93, 9.47], [1.64, 3.92, 4.67], [3.35, 3.17, 9.19], [0.91, 4.57, 7.29], [4.48, 4.82, 7.3], [6.78, 10.6, 2.43], [10.94, 9.15, 1.57], [4.19, 4.73, 2.96], [6.11, 2.74, 10.99], [4.09, 10.26, 6.35], [3.13, 2.1, 3.68], [9.15, 0.69, 2.71], [0.91, 6.98, 7.68], [9.11, 9.82, 9.79], [10.89, 10.04, 4.59], [9.42, 7.09, 10.09], [3.4, 9.89, 4.14], [2.32, 0.83, 9.16], [7.98, 8.45, 0.86], [2.49, 5.6, 8.73], [2.03, 2.34, 0.41], [9.42, 7.56, 3.42], [3.17, 2.19, 6.3], [6.57, 4.59, 1.76], [9.74, 3.33, 7.31], [5.78, 2.6, 3.35], [8.38, 2.73, 1.15], [5.07, 0.53, 4.56], [9.47, 0.99, 5.75], [0.86, 1.58, 5.22], [7.12, 8.33, 9.4], [2.62, 5.97, 6.29], [9.0, 0.81, 8.12], [9.81, 5.33, 1.05], [4.4, 7.7, 7.67], [0.59, 2.66, 9.16], [3.24, 7.67, 10.73], [10.86, 2.6, 1.82], [3.04, 7.73, 2.43], [0.93, 7.52, 4.33], [7.79, 9.65, 4.6], [6.47, 5.03, 4.31], [4.52, 0.73, 1.88], [2.35, 9.76, 0.98], [4.92, 9.22, 0.95], [6.22, 0.31, 10.9], [4.93, 10.04, 8.67], [0.34, 0.43, 0.23], [6.41, 9.24, 6.76], [6.88, 7.16, 5.27], [0.37, 10.5, 6.99], [1.1, 5.9, 0.7], [7.88, 4.75, 10.48], [4.68, 6.21, 5.32], [8.83, 8.42, 6.7], [0.27, 5.53, 2.89], [4.91, 5.34, 9.83]], "Si": [[9.36, 2.26, 2.38], [10.95, 0.27, 5.61], [0.98, 1.52, 1.38], [4.54, 1.5, 3.3], [10.57, 6.63, 3.91], [8.45, 8.43, 10.35], [2.27, 2.48, 5.01], [3.87, 4.71, 8.83], [5.69, 4.27, 3.08], [7.55, 8.57, 5.76], [0.8, 9.85, 0.44], [4.87, 9.17, 7.31], [3.43, 8.51, 1.09], [2.08, 2.29, 9.8], [7.24, 3.72, 0.59], [9.31, 5.51, 10.52], [5.65, 10.67, 1.33], [10.85, 3.87, 8.3]], "Y": [[7.48, 0.85, 4.29], [5.17, 7.45, 9.73], [8.83, 9.42, 2.53], [2.6, 5.86, 3.78], [10.86, 0.12, 9.0], [10.43, 3.76, 5.3], [1.54, 9.48, 3.22], [1.21, 7.04, 9.9], [7.2, 10.53, 8.66], [4.08, 1.1, 7.88], [10.87, 8.22, 6.26]]}}, "density": {"method": "The volume that VASP's r²SCAN+rVV10 gave after the learned potential's quench.", "known_error": "It was 4% from the measured density (root mean square) in 45 oxide glasses and dense films.", "g_per_cm3": 3.2}, "thermal_conductivity": {"method": "Calculated by the harmonic theory of Allen and Feldman, in r²SCAN+rVV10 without spin, by our plane-wave PAW DFT code. That relaxed the cell's atoms again at its volume, to 0.003 eV/Å, and found its force constants by perturbation theory, at 500 eV and Γ. They were interpolated to 4×4×4 wavevectors, with the long-ranged forces of the Born charges. A mode's diffusivity sums its couplings to the others by the heat flux, and we gave that sum's delta function a Gaussian's standard deviation of 1.4 meV, which is four spacings of the lower half of the modes. The modes have Bose–Einstein statistics, and the structure is frozen at every temperature. Anharmonicity, the long free paths of sound waves, any electrons' heat and a film's interfaces are left out.", "known_error": "It usually reads low, and it failed its check on films. For about 55 bulk oxide glasses at room temperature, it gave a median 0.8 of the measured value, and 0.65 to 1.1 for eight in ten. About a quarter of those were measured as diffusivities, which we multiplied by our own heat capacities. For 19 oxide and nitride films the median was 0.8 too, but that range was 0.5 to 1.6, and it predicted the changes between one laboratory's films no better than assuming none. In–Zn and In–Ga–Zn oxides read 0.45 to 0.75, and no oxide of Hf or Zr could be checked. Other temperatures are nearly unchecked, and the cold values can be much lower still, as Si₃N₄'s was at 100 K.", "at_300_k_w_per_m_k": 0.637, "along_x_y_and_z_at_300_k_w_per_m_k": [0.618, 0.656, 0.639], "by_temperature_w_per_m_k": {"100 K": 0.352, "150 K": 0.465, "200 K": 0.541, "250 K": 0.596, "300 K": 0.637, "400 K": 0.695, "500 K": 0.732, "600 K": 0.756}}, "dielectric_response": {"method": "Perturbation theory in r²SCAN+rVV10 by our DFT code, on a shifted 2×2×2 mesh, with the ions' part from the harmonic modes at Γ. One soft mode can dominate that part in a cell.", "known_error": "These weren't themselves checked against measurements. In 356 oxide cells both constants were a median 2% above those of a method in VASP, whose static constant erred by about 25% against measured oxides. That one was 1.6 to 1.8 times too high for five of nine films with much La or Zr, and only 0.4 to 0.6 of the four highest measured constants, those of Nb₂O₅, SrTa₂O₆, LaLuO₃ and a bismuth borate.", "electronic_dielectric_constant": 2.69, "static_dielectric_constant": 6.97, "mean_born_charges_e": {"B": 2.27, "O": -1.8, "Si": 3.21, "Y": 3.6}}, "run_times": ["r²SCAN+rVV10 relaxation, perturbation theory with a field and Allen–Feldman sums in our DFT code (99 atoms): 468 s on 16 vCPUs (AMD EPYC)."]}